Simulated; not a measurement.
{"formula": "MgVCoRu", "space_group": "F-43m", "property": "Mössbauer parameters", "of": {"nucleus": "99Ru"}, "method": {"name": "r²SCAN", "program": "dft", "known_error": "In our tests its isomer shifts missed 11 measured ones by 0.06 mm/s on average, of a range of 1.9."}, "notes": ["The parameters are for atoms at rest. Velocities are for the γ ray of 89.4 keV. The coupling is eQVzz, for the excited level's tabulated quadrupole moment Q of +231 mb (Stone, IAEA, INDC(NDS)-0833, 2021).", "The hyperfine field rests on the calculated magnetic order, leaves out its orbital and dipolar parts, which can be as large, and isn't given as a value. In our tests on two oxides, with parallel spins, it was 0.9 and 2.9 times the measured one.", "The isomer shift is against Ru metal, from the density at the nucleus by a straight line that is fitted to the measured shifts of 11 sites. Four of those are complex ions, which we calculated in salts of our own choice. We haven't compared this nucleus's calculated couplings with measured ones.", "The gradients are those of the magnetic state, whose order, uneven filling of the orbitals or slight distortion can give a site a gradient or an asymmetry that the structure's symmetry forbids.", "The remaining notes are on the crystal's structure and ground state.", "r²SCAN puts the magnetic metals Cr, Fe and Co too low in energy beside many of their compounds, so one that has been made can seem unstable, most of all where that element is among its competing phases.", "r²SCAN can give a metal moments that are too large, or that the real one lacks, and can choose the wrong order."], "structure": {"cell": {"a": 5.919}, "sites": [["Mg", "4a", 0, 0, 0], ["V", "4b", 0.5, 0.5, 0.5], ["Co", "4c", 0.25, 0.25, 0.25], ["Ru", "4d", 0.75, 0.75, 0.75]], "relaxed_in": "r²SCAN", "starting_structure": "a calculated one from the Alexandria database"}, "values": {"sites": {"Ru": {"isomer_shift_mm_per_s": -0.02, "quadrupole_coupling_mm_per_s": -0.01, "Vzz_1e21_V_per_m2": -0.172, "asymmetry": 0, "Vzz_axis": "along ⟨100⟩", "contact_hyperfine_field_T": null}}}, "ground_state": {"method": "r²SCAN", "program": "dft", "energy_above_hull_meV_per_atom": 104, "magnetic_order": "antiferromagnetic"}, "notes_on_the_results": {"notes": ["At Ru the calculation gives a contact hyperfine field of size 6.6 T.", "By Löwdin's projections, Ru's d orbitals hold 7.71 electrons, and dxy + dx²−y² − (dxz + dyz)/2 − dz² is 0.00, with z along the axis of Vzz. These counts move charge from anions to cations, so they compare only between sites with like neighbours, and to about 0.03 electron. A positive imbalance makes Vzz more positive, but uneven p orbitals, which aren't counted, often outweigh it.", "The structure's symmetry would allow no gradient at Ru, but the magnetic order, or a distortion too slight to be shown, breaks that symmetry."]}, "run_times": {"this_property": ["r²SCAN single point with electric field gradients, 6 runs (8 atoms, spin-polarised): from 2.2 min to 5.8 min (both of those: 1,792 k-points) on 16 vCPUs (Intel Xeon), summing to 22 min.", "r²SCAN single point (8 atoms, 2,048 k-points, spin-polarised): 3.3 min on 16 vCPUs (Intel Xeon).", "Together these used 6.7 vCPU-hours."]}}